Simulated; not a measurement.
{"formula": "PtSnS4", "space_group": "P2/m", "property": "quasiparticle band gap", "method": {"name": "G₀W₀ from r²SCAN, without phonons or spin–orbit coupling, but for the values that name the coupling", "program": "dft", "known_error": "In our tests on nine compounds of Fe, Co, Ni, Ru or Pt without moments, whose gaps are under 3 eV, G₀W₀ from r²SCAN missed the measured gap by 0.25 eV on average, and was usually too wide."}, "notes": ["For the gap with spin–orbit coupling, each band edge is moved as the coupling moves it in r²SCAN.", "The DFT code gives the quasiparticle levels, and our own scripts extrapolate them in plane waves and k-points and interpolate them onto a denser mesh of k-points.", "Coordinates of k are in the reciprocal axes of the conventional cell."], "caution": "The crystal's structure or ground state is in some doubt; see the notes after the results.", "structure": {"cell": {"a": 6.223, "b": 3.61, "c": 5.586, "beta": 90.84}, "sites": [["Pt", "1a", 0, 0, 0], ["Sn", "1e", 0.5, 0.5, 0], ["S", "2m", 0.3162, 0, 0.2512], ["S", "2n", 0.1447, 0.5, 0.7693]], "relaxed_in": "r²SCAN+rVV10", "starting_structure": "a calculated one from the Open Quantum Materials Database"}, "values": {"band_gap_eV": 1.89, "gap_type": "indirect", "valence_top_at": "Γ", "conduction_bottom_at": "near k = (0.22, 0.27, −0.18)", "least_direct_gap_eV": 2.21, "least_direct_gap_at": "near k = (0.19, 0.22, −0.16)", "numerical_error_eV": 0.06, "quasiparticle_weight_at_valence_top": 0.74, "quasiparticle_weight_at_conduction_bottom": 0.76, "gap_between_the_same_states_in_r²SCAN_eV": 1.24, "gap_between_the_same_states_with_bare_exchange_eV": 6.7, "band_gap_with_spin_orbit_eV": 1.92, "least_direct_gap_with_spin_orbit_eV": 2.24}, "ground_state": {"method": "r²SCAN+rVV10", "program": "dft", "energy_above_hull_meV_per_atom": 7, "band_gap_eV": 1.22, "band_gap_with_spin_orbit_eV": 1.26, "magnetic_order": "none"}, "notes_on_the_results": {"notes": ["G₀W₀ starts from r²SCAN without rVV10, whose gap on this structure is 1.24 eV.", "On 128 k-points, with the screening and the empty bands cut off at 100 eV, G₀W₀'s gap is an unconverged 1.94 eV. Extrapolating the mesh, from 64 and 128 points, changes that by 0.00 eV. Extrapolating the basis, by runs with harder PAW files and cutoffs of up to 260 eV on a coarser mesh, and by a remainder that is fitted to higher cutoffs in small cells, changes it by −0.05 eV. An edge lies between the mesh's points, where the correction is interpolated. The numerical error is about ±0.06 eV, mostly from the basis.", "The remaining notes are on the crystal's structure and ground state.", "The crystal's relaxation moved far from the starting structure."]}, "run_times": {"this_property": ["G₀W₀@r²SCAN quasiparticle energies with their ground state, 5 runs (6 atoms): from 8 s (6 k-points, 313 bands, 100 eV screening cutoff) to 89 s (6 k-points, 1,227 bands, 260 eV screening cutoff) on 4 vCPUs (Intel Xeon), summing to 3.0 min.", "G₀W₀@r²SCAN quasiparticle energies with their ground state (6 atoms, 128 k-points, 313 bands, 100 eV screening cutoff): 23 s on 16 vCPUs (AMD EPYC).", "r²SCAN+rVV10 single point with band energies, 2 runs (6 atoms, 72 k-points): 7 s (bands at 5 k-points) and 9 s (bands at 47 k-points) on 4 vCPUs (Intel Xeon).", "r²SCAN single point, 2 runs (6 atoms): 6 s (72 k-points) and 11 s (288 k-points) on 4 vCPUs (AMD EPYC).", "r²SCAN single point with band energies, 2 runs (6 atoms, 72 k-points): 5 s (bands at 21 k-points) and 14 s (bands at 154 k-points) on 4 vCPUs (AMD EPYC).", "r²SCAN+SOC single point with band energies (6 atoms, 72 k-points, with a search for the band edges over many further k-points): 4 s on 16 vCPUs (AMD EPYC).", "r²SCAN single point with band energies (6 atoms, 72 k-points, bands at 3 k-points): 12 s on 4 vCPUs (Intel Xeon).", "Together these used 24 vCPU-minutes."]}}